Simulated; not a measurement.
{"title": "CH₃* + H* → CH₄(g), at the two atoms of one dimer (Si–CH₃ and Si–H) on Si(001)-2×1", "sort": "recombinative desorption", "process": "epitaxy on Si from the vapour, or its doping, pretreatment or contamination", "equation": "CH₃* + H* → CH₄(g)", "surface": "Si(001)-2×1: rows of dimers, eight to a cell. It is clean but for the reacting site. The site is the two atoms of one dimer (Si and Si), of which the first bears CH₃ and the second H. In the equation, * marks a group on the surface.", "series": [{"series": "recombinative desorption, as the reaction changes (crystal: Si; face: (001)-2×1; cover of the other sites: none; site: the two atoms of one dimer)", "what_changes": "the reaction", "here": "CH₃* + H* → CH₄(g), at the two atoms of one dimer (Si–CH₃ and Si–H)"}, {"series": "recombinative desorption, as the crystal changes (reaction: CH₃* + H* → CH₄(g); face: (001)-2×1; cover of the other sites: none; site: the two atoms of one dimer)", "what_changes": "the crystal", "here": "Si, at the two atoms of one dimer (Si–CH₃ and Si–H)"}, {"series": "recombinative desorption, as the face changes (reaction: CH₃* + H* → CH₄(g); crystal: Si; cover of the other sites: none)", "what_changes": "the face", "here": "(001)-2×1, at the two atoms of one dimer (Si–CH₃ and Si–H)"}, {"series": "recombinative desorption, as the cover of the other sites changes (reaction: CH₃* + H* → CH₄(g); crystal: Si; face: (001)-2×1; at the two atoms of one dimer (Si–CH₃ and Si–H))", "what_changes": "the cover of the other sites", "here": "none"}, {"series": "recombinative desorption, as the site changes (reaction: CH₃* + H* → CH₄(g); crystal: Si; face: (001)-2×1; cover of the other sites: none)", "what_changes": "the site", "here": "at the two atoms of one dimer (Si–CH₃ and Si–H)"}, {"series": "recombinative desorption, as the site's atoms change (reaction: CH₃* + H* → CH₄(g); crystal: Si; face: (001)-2×1; cover of the other sites: none; site: the two atoms of one dimer)", "what_changes": "the site's atoms", "here": "at the two atoms of one dimer (Si–CH₃ and Si–H)"}], "method": {"slab": "The slab has 7 atomic layers, and was built at the bulk's r²SCAN+rVV10 lattice constants. Its lowest two layers are held, as is the underside's ending of H. The top's reconstruction and cover were chosen, and weren't tested against others. For this record DFT relaxed all but the 64 held atoms of the slab's 149 (Si₁₁₂CH₃₆), in a periodic cell of 15.37 by 15.37 Å at 90° (2.36 nm²) that is 25 Å high.", "dft": "Plane-wave PAW DFT in our DFT code, with a cutoff of 510 eV (around which the plane waves fade out), the single k-point (0.25, 0.25), Gaussian smearing of 0.02 eV and a dipole correction. Each gas is one molecule in a box, at the same cutoff. Structures were converged on r²SCAN+rVV10's own forces, to 0.03 eV/Å unless a doubt says otherwise, by our optimiser, in which a learned potential only chooses the next point. Each energy is then a single point with a search for lower electronic states, magnetic ones included. The values in HSE06-D3(BJ), rev-vdW-DF2 and RPBE are such single points on r²SCAN+rVV10's structures, and not those methods' own minima or saddles. RPBE has no dispersion term, so can put a state that dispersion binds, as it does a large adsorbed molecule, far too high.", "search": "Paths were searched with the potential PET-MAD (PET-MAD-S 1.6, learned from r²SCAN without spin), with D3(BJ) added. From 2 choices of reacting atoms it relaxed 286 poses with the bonds half made, tried to climb from 7 of them to saddles, and drove the bonds from 30 other starts, and found 31 paths, repeats included. One of the lowest paths was then tried in DFT. A path, or another reaction altogether, may exist.", "zero_point_terms": "They are harmonic, from the vibrations of 11 atoms at and around the reacting bonds, with all the others held. Each is for r²SCAN+rVV10's own states, and needn't suit a method whose value is between others."}, "known_errors": ["This sort of step missed our check against measurements. Against 6 measured barriers to the desorption of H₂ from Si, Ge and diamond, and of HCl and HBr from Ge, with zero-point terms added and the lowest of our mechanisms for each, r²SCAN+rVV10 was off by 0.33 eV on average (15% of their mean size), and too high in 4. On the same structures the error was 0.34 eV (15%) in HSE06-D3(BJ), 0.43 eV (19%) in rev-vdW-DF2, 0.49 eV (21%) in RPBE. Of 8 differences over 0.3 eV between those cases, r²SCAN+rVV10 had the right sign in 8, and was off by 0.63 eV (39%) on average. Most of the references rest on desorption peaks with an assumed prefactor, and are uncertain by about 15%. The largest misses, on diamond, are each for one mechanism. ", "In 94 random steps of this kind, a second search with two to four times the tries found a path more than 0.1 eV lower, or one with no barrier, in 6, where barriers averaged 1.0 eV. Six slower ones hadn't ended, and neither search can find a mechanism that wasn't among its routes.", "On our structures, mostly of non-metals, VASP's single points repeated 133 of r²SCAN+rVV10's barriers to 0.008 eV on average (1% of their mean size), and 159 reaction energies to 0.012 eV (1%). A finer k-mesh moved such values by under 0.01 eV on average (under 1%), and by 0.17 eV at most.", "Energies are electronic ones, extrapolated to no smearing, with no zero-point, thermal or entropy terms and no spin–orbit coupling. They hold for this slab and coverage, and the slab's size wasn't varied for this case."], "reacting_bonds": {"where_the_product's_search_began": "the two groups join and leave", "bonds_to_form": ["C146–H145"], "bonds_to_break": ["Si11–C146", "Si12–H145"]}, "outcome": "No path for this step was found, so the barrier is unknown. One search ended thus: “It reacted in another way first.” The product is the lowest that a separate search with the potential found, relaxed by DFT.", "values": [{"quantity": "barrier", "definition": "No path was found.", "eV": null}, {"quantity": "reaction energy", "definition": "The energy of the products apart less that of the surface before the step. It's negative where the step releases energy. The surface after is the lowest of 4 relaxed forms.", "eV": {"r²SCAN+rVV10": 1.89, "HSE06-D3(BJ)": 1.84, "rev-vdW-DF2": 1.65, "RPBE": 1.29}, "agreement": "The slab's 3 methods with dispersion agree on the sign, and span 0.24 eV, or 13% of r²SCAN+rVV10's value. RPBE, without dispersion, has the same sign as r²SCAN+rVV10.", "zero_point_term_to_add_eV": {"r²SCAN+rVV10": -0.01}}], "notes": ["HSE06-D3(BJ)'s values are less sure, since the program warned of the surface before the step and the surface after the step (dispersion reference change)."], "states": {"about": "All of these are r²SCAN+rVV10's, unless a key names another method. An atom's number is its place in the cell, and a bonded neighbour is any atom within about 1.3 times the sum of the covalent radii, which at a saddle can be a mere contact. Energies count from the surface before the step, with any arriving gas far away. Stiff vibrations are the harmonic ones above 1300 cm⁻¹, of the atoms around the reacting bonds alone. Bader's charges are left out where their basins were doubtful, and on a slab with covalent bonds between like atoms, where their signs can mislead. Löwdin's are on another scale, and are too positive by the electrons that their orbitals miss, as their mean shows. A slab's gap and edges are those of the whole thin slab at its k-points, surface states and underside included, so they aren't the material's own. Those points omit Γ, so they can overstate even the slab's gap, and serve only to compare states. Where a molecule has no bound empty level, its LUMO is a state of its box. The dipole is the whole cell's, and is positive where its positive end is on top.", "in_order": [{"state": "the surface before the step", "is": "a minimum", "energy_eV": 0.0, "lengths_Å": {"C146–H145": 3.7, "Si11–C146": 1.88, "Si12–H145": 1.49}, "stiff_vibrations_per_cm": [1443, 1445, 2159, 3018, 3099, 3112], "bonded_neighbours_Å": {"Si11": "C146 1.88, Si23 2.36, Si27 2.36, Si12 2.41", "Si12": "H145 1.49, Si28 2.36, Si24 2.36, Si11 2.41", "H145": "Si12 1.49", "C146": "H148 1.09, H149 1.09, H147 1.09, Si11 1.88"}, "loewdin_charges_e": {"Si11": 0.37, "Si12": 0.16, "H145": -0.04, "C146": -0.72, "mean of all atoms": 0.04}, "gap_eV": {"r²SCAN+rVV10": 0.64, "HSE06-D3(BJ)": 1.02}, "band_edges_from_the_vacuum_eV": {"r²SCAN+rVV10": {"highest_filled": -5.24, "lowest_empty": -4.59}, "HSE06-D3(BJ)": {"highest_filled": -5.41, "lowest_empty": -4.39}}, "dipole_e_Å": -0.15}, {"state": "the surface after the step", "is": "a minimum", "bonded_neighbours_Å": {"Si11": "Si27 2.33, Si23 2.33, Si12 2.34", "Si12": "Si11 2.34, Si24 2.39, Si28 2.39"}, "loewdin_charges_e": {"Si11": 0.24, "Si12": -0.12, "mean of all atoms": 0.04}, "gap_eV": {"r²SCAN+rVV10": 0.58, "HSE06-D3(BJ)": 0.96}, "band_edges_from_the_vacuum_eV": {"r²SCAN+rVV10": {"highest_filled": -5.35, "lowest_empty": -4.76}, "HSE06-D3(BJ)": {"highest_filled": -5.51, "lowest_empty": -4.55}}, "dipole_e_Å": -0.33}, {"state": "the leaving gas", "is": "a molecule of CH₄", "lengths_Å": {"C146–H145": 1.09}, "bonded_neighbours_Å": {"H145": "C146 1.09", "C146": "H148 1.09, H145 1.09, H149 1.09, H147 1.09"}, "loewdin_charges_e": {"H145": 0.21, "C146": -0.65, "mean of all atoms": 0.04}, "homo_lumo_gap_eV": {"r²SCAN+rVV10": 9.73, "HSE06-D3(BJ)": 10.18}}]}, "structures": {"about": "Positions in Å of the reacting groups and the atoms that hold them, with the vacuum along +z. The slab is periodic in its plane, so two bonded atoms may be printed a cell apart. The minima and saddles are r²SCAN+rVV10's.", "the surface before the step": "Si11 8.32 7.69 15.02; Si12 10.73 7.69 15.01; Si23 7.81 5.73 13.80; Si24 11.42 5.81 13.76; Si27 7.81 9.64 13.80; Si28 11.42 9.57 13.76; H145 11.32 7.69 16.38; C146 7.64 7.69 16.78; H147 6.55 7.68 16.75; H148 7.97 6.80 17.32; H149 7.97 8.58 17.32", "the surface after the step": "Si11 8.68 7.69 14.54; Si12 10.90 7.69 15.26; Si23 7.79 5.66 13.80; Si24 11.42 5.87 13.80; Si27 7.79 9.72 13.80; Si28 11.42 9.50 13.80"}, "run_times": ["relaxations with the learned potential PET-MAD and D3(BJ) (149 atoms): 72 s on 8 vCPUs (AMD EPYC).", "r²SCAN+rVV10 relaxation in our DFT code, with the learned potential PET-MAD choosing the steps, 8 runs (144 to 149 atoms): 52 to 560 s each on 16 vCPUs (AMD EPYC, Intel Xeon).", "r²SCAN+rVV10 single point in our DFT code, with a search for lower electronic states, 9 runs (144 to 149 atoms): 122 to 433 s each on 16 vCPUs (AMD EPYC, Intel Xeon).", "search for the step's paths with the learned potential PET-MAD and D3(BJ), 2 runs (149 atoms): 2,080 to 5,726 s each on 16 vCPUs (AMD EPYC).", "r²SCAN+rVV10 search for saddles and their ends in our DFT code, with the learned potential PET-MAD choosing the steps, 2 runs (149 atoms): 1,366 to 1,848 s each on 16 vCPUs (AMD EPYC, Intel Xeon).", "search for the lowest product with the learned potential PET-MAD and D3(BJ) (149 atoms): 164 s on 16 vCPUs (AMD EPYC).", "r²SCAN+rVV10 relaxation of a molecule in our DFT code, with the learned potential PET-MAD choosing the steps (5 atoms): 23 s on 8 vCPUs (Intel Xeon).", "r²SCAN+rVV10 single point of a molecule in our DFT code, with a search for lower electronic states (5 atoms): 26 s on 8 vCPUs (Intel Xeon).", "rev-vdW-DF2 single point of a molecule in our DFT code, with a search for lower electronic states (5 atoms): 14 s on 8 vCPUs (AMD EPYC).", "RPBE single point of a molecule in our DFT code, with a search for lower electronic states (5 atoms): 10 s on 8 vCPUs (Intel Xeon).", "HSE06-D3(BJ) single point of a molecule in our DFT code, with a search for lower electronic states (5 atoms): 18 s on 8 vCPUs (Intel Xeon).", "rev-vdW-DF2 single point in our DFT code, with a search for lower electronic states, 2 runs (144 to 149 atoms): 55 to 100 s each on 16 vCPUs (AMD EPYC).", "RPBE single point in our DFT code, with a search for lower electronic states, 2 runs (144 to 149 atoms): 44 to 62 s each on 16 vCPUs (AMD EPYC).", "HSE06-D3(BJ) single point in our DFT code, with a search for lower electronic states, 2 runs (144 to 149 atoms): 22 s each on one H200.", "r²SCAN+rVV10 force constants by finite differences in our DFT code, 2 runs (144 to 149 atoms): 350 to 1,149 s each on 16 vCPUs (AMD EPYC).", "r²SCAN+rVV10 force constants by finite differences in our DFT code (5 atoms): 90 s on 8 vCPUs (Intel Xeon)."]}